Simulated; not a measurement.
{"formula": "AgMg(SeO3)2", "space_group": "C2/m", "property": "electric field gradients and quadrupole couplings", "method": {"name": "r²SCAN", "program": "dft", "known_error": "In our tests on 74 crystals, none a known magnet or with a U, 83 quadrupole couplings lay typically 10% from the measured ones, but small ones can be far off, and in four salts with nearly degenerate d orbitals Fe's Mössbauer splittings were mostly 1.6 to 3 times too large."}, "notes": ["The gradients are for atoms at rest. Vzz is the tensor's principal value of largest size. A coupling is the size of eQVzz/h, for the isotope's tabulated quadrupole moment Q (Stone, IAEA, INDC(NDS)-0833, 2021). A site's number counts its element's sites in the structure's order.", "The gradients are those of the magnetic state, whose order, uneven filling of the orbitals or slight distortion can give a site a gradient or an asymmetry that the structure's symmetry forbids. Where it makes a site's atoms differ, the largest is given. An NQR line leaves out the hyperfine field of that order, which would split it.", "The remaining notes are on the crystal's structure and ground state.", "r²SCAN can choose the wrong magnetic order, or give one to a crystal that really has none."], "caution": "The crystal's structure or ground state is in some doubt; see the notes after the results.", "values": {"sites": {"Ag": {"Vzz_1e21_V_per_m2": 5.08, "asymmetry": 0.66}, "Mg": {"Vzz_1e21_V_per_m2": -1.68, "asymmetry": 0.22, "Vzz_axis": "towards a neighbouring O", "isotope": "25Mg", "quadrupole_coupling_size_MHz": 8.1, "highest_NQR_line_MHz": 2.41}, "Se": {"Vzz_1e21_V_per_m2": -34.3, "asymmetry": 0.18}, "O1": {"Vzz_1e21_V_per_m2": 14.7, "asymmetry": 0.07, "isotope": "17O", "quadrupole_coupling_size_MHz": 9.1, "highest_NQR_line_MHz": 2.73}, "O2": {"Vzz_1e21_V_per_m2": 12.8, "asymmetry": 0.72, "isotope": "17O", "quadrupole_coupling_size_MHz": 7.92, "highest_NQR_line_MHz": 2.19}}}, "structure": {"cell": {"a": 8.291, "b": 5.443, "c": 6.5, "beta": 94.23}, "sites": [["Ag", "2a", 0, 0, 0], ["Mg", "2c", 0, 0, 0.5], ["Se", "4i", 0.3502, 0, 0.7728], ["O", "4i", 0.2437, 0, 0.5504], ["O", "8j", 0.0161, 0.2568, 0.2512]], "relaxed_in": "r²SCAN", "starting_structure": "a calculated one from the Open Quantum Materials Database"}, "ground_state": {"method": "r²SCAN", "program": "dft", "energy_above_hull_meV_per_atom": 83, "magnetic_order": "antiferromagnetic"}, "notes_on_the_results": {"notes": ["The remaining notes are on the crystal's structure and ground state.", "Without a U, the gap in r²SCAN of a compound with moments on an open d shell can be several times too narrow."]}, "run_times": {"this_property": ["r²SCAN single point with electric field gradients (20 atoms, 140 k-points, spin-polarised): 29 s on 16 vCPUs (AMD EPYC)."]}}